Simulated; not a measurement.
{"material": "amorphous Y₄₁Si₂₂Lu₂₁Hf₁₆ oxide", "nominal_atomic_percent": {"Hf": 5.95, "Lu": 7.81, "O": 62.83, "Si": 8.18, "Y": 15.24}, "how_its_cells_were_made": "The learned potential PET-MAD-S 1.6 cooled 6 melts of about 100 atoms (starting temperature 3600 to 4200 K) at 80 to 250 K/ps, with its pressure corrected to DFT's, to 45% of their starting temperature, and then to 300 K in a few ps. VASP, in r²SCAN+rVV10 without spin, then relaxed each glass's atoms and volume at 0 K. Springs kept the hot anions from pairing. So fast a quench leaves more disorder than a real glass has, and the composition may really crystallise or unmix.", "cell": "Number 6 of 6. One cell's values scatter about the glass's.", "atoms_in_the_cell": {"Hf": 6, "Lu": 9, "O": 64, "Si": 8, "Y": 15}, "structure": {"method": "A learned potential's quench, last relaxed in r²SCAN+rVV10 by our DFT code.", "cubic_cell_side_angstrom": 11.253, "positions_angstrom": {"Hf": [[0.01, 4.13, 6.02], [10.32, 0.31, 1.0], [9.04, 6.2, 6.32], [9.71, 9.53, 9.93], [5.71, 4.01, 5.86], [10.21, 3.85, 0.47]], "Lu": [[9.98, 8.72, 3.71], [6.85, 8.02, 8.35], [4.45, 3.73, 3.13], [9.72, 10.02, 6.75], [2.42, 5.08, 0.17], [8.19, 4.76, 3.61], [1.56, 9.46, 7.46], [7.9, 4.4, 9.08], [1.97, 9.3, 4.26]], "O": [[8.86, 2.52, 4.56], [8.0, 9.28, 2.79], [10.89, 5.76, 7.12], [10.77, 8.7, 8.4], [0.57, 2.77, 7.78], [5.99, 4.48, 8.04], [4.33, 2.75, 5.09], [4.93, 6.88, 7.72], [7.39, 9.74, 7.15], [4.66, 5.41, 4.76], [2.55, 10.9, 1.53], [8.42, 3.97, 1.51], [6.93, 2.39, 6.51], [3.01, 9.74, 5.98], [0.5, 7.79, 2.77], [1.64, 4.86, 5.28], [6.25, 7.82, 1.49], [3.5, 8.75, 0.67], [1.31, 4.61, 9.67], [3.94, 9.28, 3.14], [2.06, 7.41, 7.96], [10.54, 2.0, 11.01], [4.95, 0.26, 7.47], [9.1, 10.58, 4.74], [9.15, 1.2, 2.32], [7.46, 5.24, 5.56], [6.08, 2.66, 1.39], [5.21, 10.85, 1.32], [0.44, 4.73, 1.38], [2.64, 7.24, 4.28], [3.62, 4.59, 7.51], [8.99, 8.03, 5.64], [0.07, 10.15, 11.0], [2.16, 0.32, 4.03], [9.28, 3.66, 6.98], [3.23, 9.93, 8.87], [6.49, 3.39, 3.98], [2.6, 1.5, 6.96], [5.56, 8.6, 9.84], [8.06, 2.29, 9.19], [6.08, 5.13, 2.16], [9.81, 4.83, 10.14], [3.39, 1.13, 9.59], [6.74, 4.57, 10.79], [8.19, 6.36, 8.06], [6.01, 0.18, 4.45], [3.4, 3.31, 10.96], [10.18, 5.09, 4.6], [3.39, 1.98, 2.29], [9.16, 10.97, 8.78], [8.17, 8.36, 10.04], [5.64, 0.05, 9.89], [4.1, 5.72, 9.9], [8.74, 10.63, 0.2], [1.53, 7.2, 10.85], [8.58, 6.79, 2.85], [10.98, 10.3, 2.52], [6.37, 7.71, 4.06], [0.39, 2.1, 5.42], [0.32, 0.17, 7.4], [0.67, 1.48, 2.17], [0.21, 9.34, 5.49], [9.09, 1.07, 6.76], [3.12, 5.33, 2.27]], "Si": [[4.72, 5.41, 8.44], [2.15, 0.96, 2.54], [3.94, 9.94, 1.69], [6.78, 4.15, 1.05], [8.51, 2.45, 6.15], [1.03, 1.5, 6.8], [7.32, 7.8, 2.7], [4.26, 11.2, 8.91]], "Y": [[4.54, 6.98, 3.02], [3.56, 7.9, 9.73], [7.16, 1.49, 3.17], [0.29, 6.41, 9.1], [3.07, 6.36, 6.18], [6.72, 9.53, 0.13], [10.51, 0.82, 4.01], [4.02, 0.59, 5.47], [7.06, 9.65, 4.93], [4.48, 1.58, 0.24], [1.22, 8.85, 0.99], [2.61, 3.08, 8.86], [10.06, 1.75, 8.82], [7.08, 0.62, 8.1], [1.15, 5.78, 3.3]]}}, "density": {"method": "The volume that VASP's r²SCAN+rVV10 gave after the learned potential's quench.", "known_error": "It was 4% from the measured density (root mean square) in 45 oxide glasses and dense films.", "g_per_cm3": 6.09}, "thermal_conductivity": {"method": "Calculated by the harmonic theory of Allen and Feldman, in r²SCAN+rVV10 without spin, by our plane-wave PAW DFT code. That relaxed the cell's atoms again at its volume, to 0.003 eV/Å, and found its force constants by perturbation theory, at 500 eV and Γ. They were interpolated to 4×4×4 wavevectors, with the long-ranged forces of the Born charges. A mode's diffusivity sums its couplings to the others by the heat flux, and we gave that sum's delta function a Gaussian's standard deviation of 1.1 meV, which is four spacings of the lower half of the modes. The modes have Bose–Einstein statistics, and the structure is frozen at every temperature. Anharmonicity, the long free paths of sound waves, any electrons' heat and a film's interfaces are left out.", "known_error": "It usually reads low, and it failed its check on films. For about 55 bulk oxide glasses at room temperature, it gave a median 0.8 of the measured value, and 0.65 to 1.1 for eight in ten. About a quarter of those were measured as diffusivities, which we multiplied by our own heat capacities. For 19 oxide and nitride films the median was 0.8 too, but that range was 0.5 to 1.6, and it predicted the changes between one laboratory's films no better than assuming none. In–Zn and In–Ga–Zn oxides read 0.45 to 0.75, and no oxide of Hf or Zr could be checked. Other temperatures are nearly unchecked, and the cold values can be much lower still, as Si₃N₄'s was at 100 K.", "at_300_k_w_per_m_k": 0.636, "along_x_y_and_z_at_300_k_w_per_m_k": [0.659, 0.607, 0.641], "by_temperature_w_per_m_k": {"100 K": 0.345, "150 K": 0.46, "200 K": 0.541, "250 K": 0.596, "300 K": 0.636, "400 K": 0.684, "500 K": 0.711, "600 K": 0.727}}, "dielectric_response": {"method": "Perturbation theory in r²SCAN+rVV10 by our DFT code, on a shifted 2×2×2 mesh, with the ions' part from the harmonic modes at Γ. One soft mode can dominate that part in a cell.", "known_error": "These weren't themselves checked against measurements. In 356 oxide cells both constants were a median 2% above those of a method in VASP, whose static constant erred by about 25% against measured oxides. That one was 1.6 to 1.8 times too high for five of nine films with much La or Zr, and only 0.4 to 0.6 of the four highest measured constants, those of Nb₂O₅, SrTa₂O₆, LaLuO₃ and a bismuth borate.", "electronic_dielectric_constant": 3.5, "static_dielectric_constant": 12.9, "mean_born_charges_e": {"Hf": 4.45, "Lu": 3.55, "O": -2.18, "Si": 3.08, "Y": 3.74}}, "notes_on_the_results": {"remarks": ["1 of the 6 melts showed Bragg peaks at first, and ended amorphous only when cooled again, faster."]}, "run_times": ["r²SCAN+rVV10 relaxation, perturbation theory with a field and Allen–Feldman sums in our DFT code (102 atoms): 792 s on 16 vCPUs (AMD EPYC)."]}